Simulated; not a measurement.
{"formula": "RbBa2AcF8", "space_group": "I-4m2", "property": "spin–orbit splittings at the band edges", "method": {"name": "r²SCAN with spin–orbit coupling", "program": "dft", "known_error": "In our tests on 11 semiconductors with no atom heavier than tellurium, r²SCAN's split-off energies were typically 5% under the measured ones (in Carrier and Wei, arXiv:cond-mat/0403409), while its gaps are usually too narrow, and its spin splittings have had only one test against measurement (Sakano et al., arXiv:1205.3005)."}, "notes": ["The bands, and so the gap, were made self-consistent with spin–orbit coupling, with no atom moved.", "Coordinates of k are in the reciprocal axes of the conventional cell.", "The remaining notes are on the crystal's structure and ground state.", "The gap of a halide in r²SCAN is typically 25 to 35% too narrow, by our tests."], "structure": {"cell": {"a": 6.155, "c": 12.437}, "sites": [["Rb", "2a", 0, 0, 0], ["Ba", "2b", 0, 0, 0.5], ["Ba", "2c", 0, 0.5, 0.25], ["Ac", "2d", 0, 0.5, 0.75], ["F", "16j", 0.2299, 0.2511, 0.6347]], "relaxed_in": "r²SCAN", "starting_structure": "a calculated one from the Alexandria database"}, "values": {"r²SCAN_gap_without_the_coupling_eV": 7.24, "r²SCAN_gap_with_the_coupling_eV": 7.18, "valence_top_at": "zone-boundary point k = (0.5, 0.5, 0.5)", "conduction_bottom_at": "Γ", "valence_spin_splitting_meV": 16, "conduction_spin_splitting_meV": 0, "conduction_spin_splitting_coefficient_α_eV_Å": "under 0.05"}, "ground_state": {"method": "r²SCAN", "program": "dft", "energy_above_hull_meV_per_atom": 11, "magnetic_order": "none"}, "notes_on_the_results": {"notes": ["Without the coupling, neither edge is a threefold level that lies clear of the other bands, so no split-off energy is given.", "Spins at the valence edge: the band's two branches lie 16 meV apart, with their spins along [0 0 1]. The edge is a valley away from the k-points at which time reversal makes them meet, so it has no linear coefficient.", "Spins at the conduction edge: the band's two branches lie within 1 meV of each other. Near Γ they have no splitting that is linear in k, or one with a coefficient under 0.05 eV Å."]}, "run_times": {"this_property": ["r²SCAN+SOC single point with band energies (12 atoms, 36 k-points, with a search for the band edges over many further k-points): 90 s on 16 vCPUs (AMD EPYC)."]}}